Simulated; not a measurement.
{"formula": "Cs3Y(PO4)2", "space_group": "P2_1", "property": "refractive index and optical absorption", "method": {"name": "r²SCAN by independent particles, moved to HSE06's gap, without excitons, local fields, phonons or spin–orbit coupling", "program": "dft", "known_error": "In our tests on 54 crystals with direct gaps over 1.2 eV, it missed the refractive index measured below the gap by 3% on average, while Abbe numbers were about a quarter too high, and absorption near the edge was often only half the measured."}, "notes": ["The onsets share the error of HSE06's gap. In our tests on 19 crystals other than halides to which it gave over 6 eV, HSE06 missed the measured gap, mostly an edge of absorption, by 0.65 eV on average, and was usually too narrow.", "The remaining notes are on the crystal's structure and ground state.", "The gap in r²SCAN is typically 20 to 30% too narrow, by our tests."], "values": {"refractive_index_at_long_wavelengths": 1.63, "electronic_permittivity": 2.65, "refractive_index_at_589_nm": 1.64, "birefringence_at_long_wavelengths": 0.007, "birefringence_at_589_nm": 0.007, "abbe_number": 63, "onset_of_direct_absorption_at_1_per_μm_eV": 7.04, "onset_above_band_gap_eV": 0.78, "onset_of_direct_absorption_at_10_per_μm_eV": 7.47, "direct_absorption_at_589_nm_per_μm": 0, "efficiency_of_an_ideal_solar_cell_0.5_μm_thick_by_direct_absorption_percent": 0.0}, "structure": {"cell": {"a": 10.253, "b": 10.378, "c": 10.591, "beta": 107.64}, "sites": [["Cs", "2a", 0.0099, 0, 0.2952], ["Cs", "2a", 0.0315, 0.35, 0.1659], ["Cs", "2a", 0.2728, 0.0624, 0.0662], ["Cs", "2a", 0.2811, 0.4776, 0.5184], ["Cs", "2a", 0.332, 0.5965, 0.9572], ["Cs", "2a", 0.4768, 0.8974, 0.7207], ["Y", "2a", 0.1587, 0.1453, 0.6628], ["Y", "2a", 0.3428, 0.79, 0.3361], ["P", "2a", 0.0978, 0.6704, 0.1491], ["P", "2a", 0.1334, 0.7984, 0.5762], ["P", "2a", 0.3627, 0.1351, 0.4261], ["P", "2a", 0.3991, 0.2735, 0.8464], ["O", "2a", 0.0119, 0.2486, 0.4992], ["O", "2a", 0.0228, 0.1529, 0.7928], ["O", "2a", 0.0565, 0.616, 0.0089], ["O", "2a", 0.1149, 0.9369, 0.6248], ["O", "2a", 0.1422, 0.8146, 0.1547], ["O", "2a", 0.201, 0.7119, 0.6939], ["O", "2a", 0.2185, 0.8039, 0.4783], ["O", "2a", 0.2282, 0.6024, 0.2411], ["O", "2a", 0.2672, 0.3391, 0.7559], ["O", "2a", 0.2795, 0.1238, 0.5238], ["O", "2a", 0.2908, 0.2207, 0.3088], ["O", "2a", 0.3634, 0.1266, 0.8314], ["O", "2a", 0.3854, 0.9982, 0.3764], ["O", "2a", 0.434, 0.3152, 0.9904], ["O", "2a", 0.4785, 0.8002, 0.2072], ["O", "2a", 0.4942, 0.6908, 0.4988]], "relaxed_in": "r²SCAN", "starting_structure": "a measured one from the Crystallography Open Database"}, "ground_state": {"method": "r²SCAN", "program": "dft", "energy_above_hull_meV_per_atom": 0, "magnetic_order": "none"}, "notes_on_the_results": {"notes": ["Every transition is moved up by 0.98 eV, which makes the least direct gap 6.27 eV, as in HSE06. That is also its band gap, to within 0.02 eV.", "The transition across r²SCAN's least direct gap, at Γ, is forbidden or nearly so: its Kane energy 2|p|²/m is under 0.01 eV. The first transition at that point whose mean Kane energy is 1 eV or more lies 1.37 eV higher.", "Direct absorption that is under 1 per μm, but can still matter in a thick piece, begins at the least direct gap of 6.27 eV.", "Some polarisation reaches 1 per μm at 6.97 eV, and at 7.07 eV all of them do, a spread of 0.09 eV. The first polarisation lies at 32° from a and the last along b, 90° apart.", "Up to 13 eV, the mean ε₂, smoothed by 0.1 eV, has peaks of 1.9 at 8.0 eV and 2.4 at 9.9 eV."]}, "run_times": {"this_property": ["HSE06 single point with band energies (56 atoms, 6 k-points, bands at 6 k-points): 61 s on 32 vCPUs (AMD EPYC).", "r²SCAN single point with independent-particle optics (56 atoms, 3×3×3 k-mesh, 419 bands, k·p interpolation between the k-points): 2.1 min on 16 vCPUs (AMD EPYC).", "r²SCAN single point with independent-particle optics (56 atoms, 3×3×3 k-mesh, 1 k-point for the optics, 143 empty bands): 85 s on 16 vCPUs (AMD EPYC).", "Together these used 90 vCPU-minutes."]}}